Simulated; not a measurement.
{"formula": "YVO4", "space_group": "I4_1/amd", "property": "the gap in a hybrid whose exact exchange follows the crystal's screening at every distance", "method": {"name": "a range-separated dielectric-dependent hybrid, starting from the crystal as relaxed in r²SCAN", "program": "dft", "run_in": "DD-RSH-CAM with spin–orbit coupling", "in_general": "DD-RSH-CAM (Chen et al., 2018, Phys. Rev. Materials 2, 073803) has full exact exchange at short range, and at long range a share 1/ε∞, by r²SCAN. Elements beyond Ni bring spin–orbit coupling, except beside some lanthanides. Zero-point motion is omitted. On 37 semiconductors without O or Cu, at measured cells, its mean error was 0.16 eV, and plain HSE06's 0.22. Many oxides' gaps are 0.5 to 1 eV too wide. The DFT code gives the permittivity, the screening and the levels. Our own scripts fit the range, and find the band edges, taking levels between the k-mesh's points from a like hybrid of shorter range.", "caveats": ["Where a band edge is made of d levels whose shell isn't full, DD-RSH-CAM's gap can be far too wide: by 1 to 3 eV in the monoxides from MnO to NiO (Liu et al., 2020, J. Phys.: Condens. Matter 32, 015502). In our tests it is 0.7 eV too wide in TiO₂, whose shell is empty, and in LiCoO₂, whose cobalt has no moment, it is 6.5 eV where HSE06 gives 4.2."]}, "notes": ["The DFT code calculated the crystal as relaxed in r²SCAN, with no atom moved, and made its orbitals self-consistent in the dielectric-dependent hybrid DD-RSH-CAM. Here its share of exact exchange falls from 100% at short range to 25.2% at long range, and the rest is PBE's. The share is half way down when two electrons are 0.34 Å apart.", "Where a band edge is made of d levels whose shell isn't full, DD-RSH-CAM's gap can be far too wide: by 1 to 3 eV in the monoxides from MnO to NiO (Liu et al., 2020, J. Phys.: Condens. Matter 32, 015502). In our tests it is 0.7 eV too wide in TiO₂, whose shell is empty, and in LiCoO₂, whose cobalt has no moment, it is 6.5 eV where HSE06 gives 4.2."], "values": {"band_gap_by_DD-RSH-CAM_in_eV": 6.11, "excess_of_the_least_direct_gap_over_the_band_gap_by_DD-RSH-CAM_in_eV": 0, "electronic_permittivity_by_r²SCAN": 3.96, "inverse_range_of_the_screening_in_Å⁻¹": 1.39}, "structure": {"origin_choice": 2, "cell": {"a": 7.129, "c": 6.284}, "sites": [["Y", "4a", 0, 0.75, 0.125], ["V", "4b", 0, 0.25, 0.375], ["O", "16h", 0, 0.066, 0.2014]], "relaxed_in": "r²SCAN", "starting_structure": "a measured one from the Crystallography Open Database"}, "notes_on_the_results": {"notes": ["The share at long range is the inverse of the electronic permittivity, which by perturbation theory in r²SCAN is 3.96, the mean of the principal values 3.71, 3.71 and 4.47.", "The inverse range, μ = 1.39 Å⁻¹, is fitted to the screening, as calculated at 670 wavevectors in the random-phase approximation on r²SCAN's bands.", "Band gap in DD-RSH-CAM, with spin–orbit coupling: 6.11 eV, direct, at Γ. Without the coupling the band gap is the same."]}, "run_times": {"this_calculation": ["r²SCAN DFPT permittivity and Born charges with their ground state (12 atoms, 4×4×4 k-mesh): 61 s on 4 vCPUs (AMD EPYC).", "RPA@r²SCAN dielectric matrix at one q-point with its ground state (12 atoms, 4 k-points, 666 empty bands, 150 eV screening cutoff): 7 s on 16 vCPUs (AMD EPYC).", "DD-RSH-CAM single point (12 atoms, 32 k-points): 42 s on 16 vCPUs (AMD EPYC).", "DD-RSH-CAM's screened stand-in single point with band energies (12 atoms, 32 k-points, bands at 1 k-point): 17 s on 16 vCPUs (AMD EPYC).", "r²SCAN+SOC single point with band energies (12 atoms, 32 k-points, with a search for the band edges over many further k-points): 25 s on 16 vCPUs (AMD EPYC).", "DD-RSH-CAM+SOC single point (12 atoms, 32 k-points): 65 s on 16 vCPUs (AMD EPYC).", "DD-RSH-CAM's screened stand-in+SOC single point with band energies (12 atoms, 32 k-points, bands at 1 k-point): 82 s on 16 vCPUs (AMD EPYC).", "Together these used 68 vCPU-minutes."]}}